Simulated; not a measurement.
{"material": "amorphous Zn₇₅Sn₂₅ oxide", "family": "amorphous oxide semiconductors", "design": {"base": "Zn", "second": "Sn", "second_percent": 25, "third": null, "third_percent": 0, "fourth": null, "fourth_percent": 0}, "nominal_atomic_percent": {"O": 55.56, "Sn": 11.11, "Zn": 33.33}, "method": "One cell of this glass, which learned potentials quenched from the melt and DFT then relaxed. One cell's values scatter about the glass's. Springs kept the hot anions from pairing. So fast a quench leaves more disorder than a real glass has, and the composition may really crystallise or unmix. VASP then calculated the cells in r²SCAN+rVV10 at one k-point, without spin. A cell counts as relaxed if no force is over 0.15 eV/Å. A learned potential proposes how the ions follow a strain or a field, and directions in which it slides are pinned. That can leave one cell's modulus a fifth too high. The moduli are Voigt's averages, an upper bound. Neighbours are counted within 1.32 times the cation's usual distance to its three nearest anions, and their means are over the cations. The mean bond length averages each kind of bond's median. The formation energy is from the elements' crystals and molecules, whose runs had their own cutoff and k-meshes, with no correction. The electrons' responses are plain r²SCAN's. ε∞ is from our DFT code, by perturbation theory on a 3×3×3 mesh, with the cells as VASP had relaxed them. The ions' part of κ is VASP's, with Born charges from a finite field at one k-point. The spectrum is VASP's, of independent electrons on a 3×3×3 mesh, with the empty bands raised by HSE06's shift. Tauc's line is fitted where α is 30,000 to 200,000 per cm, and no gap is given where it ends well below the cells' lowest transitions. The index is at 633 nm, from our DFT code's ε∞, with that spectrum's dispersion.", "check_against_measurements": {"summary": "Against measurements on dense films and bulk glasses of oxides and oxynitrides, this method's mean error, and its root-mean-square error in a change, were: density 1% low and 5% (45 cases); Young's modulus 18% low and 21% (29 cases); index 1% high and 3% (34 cases); dielectric constant κ 3% low and 37% (76 cases); Tauc gap 13% low and 23% (31 cases, and 1 with no value). Over amorphous materials of all sorts, they were 1% high and 2% for 50 bond lengths, and 1% high and 13% for 53 coordination numbers. No formation energy or thermal conductivity was compared. Those cases had ε∞ from VASP's finite field at one k-point, so the index and κ with our DFT code's ε∞ haven't been compared with measurements.", "properties": {"density": {"bar": "met", "least_change_taken_as_resolved": "12%"}, "Young's modulus": {"bar": "missed, with an error in a change of 21% (23% among films), against a bar of 11% and 64% for predicting no change", "least_change_taken_as_resolved": "26%"}, "refractive index": {"bar": "missed, with an error in a change of 4.1% among films, against a bar of 3.5% and 19% for predicting no change", "least_change_taken_as_resolved": "7%"}, "dielectric constant κ": {"bar": "missed, with an error in a change of 37% (45% among films), against a bar of 15% and 90% for predicting no change", "least_change_taken_as_resolved": "57%"}, "mean bond length": {"bar": "missed, with an error in a change of 2.7% among films, against a bar of 2% and 22% for predicting no change", "least_change_taken_as_resolved": "4%"}, "mean coordination number": {"bar": "missed, with an error in a change of 13% (15% among films), against a bar of 10% and 69% for predicting no change", "least_change_taken_as_resolved": "17%"}}}, "atoms_in_the_cell": {"O": 55, "Sn": 11, "Zn": 33}, "density_g_per_cm3": 5.92, "youngs_modulus_gpa": 100.648, "mean_coordination": 4.705, "mean_bond_length_angstrom": 2.022, "formation_energy_ev_per_atom": -1.611, "static_dielectric_constant": 15.034, "refractive_index": 2.117, "bulk_modulus_gpa": 102.189, "shear_modulus_gpa": 37.672, "electronic_dielectric_constant": 4.234, "hse06_gap_between_levels_at_gamma_ev": 2.246, "failures": [], "structure_from_the_learned_potential": {"cubic_cell_side_angstrom": 10.726, "positions_angstrom": {"O": [[1.301, 7.318, 10.558], [7.481, 3.086, 10.671], [7.995, 3.713, 4.758], [8.104, 3.549, 7.809], [4.206, 0.98, 1.248], [9.237, 8.339, 7.28], [4.301, 3.631, 1.473], [4.811, 7.017, 3.498], [7.259, 5.193, 2.333], [9.931, 7.496, 2.236], [1.479, 10.631, 5.342], [0.15, 3.086, 5.699], [1.462, 5.888, 5.557], [6.602, 8.633, 9.054], [4.328, 6.31, 0.901], [6.966, 5.926, 9.934], [0.053, 8.098, 4.766], [3.696, 8.585, 6.148], [6.522, 1.968, 2.27], [1.753, 4.424, 10.502], [4.467, 9.151, 0.471], [8.008, 0.477, 7.944], [2.578, 1.69, 9.574], [4.231, 6.882, 8.974], [8.922, 10.344, 5.118], [9.266, 1.813, 2.733], [10.002, 1.683, 10.241], [4.738, 9.741, 3.157], [9.189, 5.918, 6.021], [9.936, 4.862, 0.371], [5.092, 1.07, 9.418], [5.057, 4.227, 4.142], [6.186, 6.079, 7.014], [5.317, 3.214, 6.831], [0.674, 0.168, 7.778], [10.665, 9.991, 2.649], [7.939, 7.343, 4.194], [6.437, 1.236, 5.209], [6.39, 8.757, 6.16], [6.984, 0.407, 0.293], [2.501, 3.264, 7.258], [0.174, 5.512, 8.006], [1.327, 2.444, 1.68], [3.283, 9.579, 8.806], [6.693, 8.087, 1.208], [3.602, 0.912, 6.758], [1.393, 8.15, 7.563], [2.229, 5.193, 2.89], [7.695, 9.987, 2.833], [10.473, 4.781, 3.355], [1.464, 10.301, 0.379], [4.928, 3.704, 9.537], [2.844, 2.489, 4.336], [1.908, 8.176, 2.572], [9.755, 9.265, 10.383]], "Sn": [[3.321, 0.011, 10.413], [6.056, 10.023, 1.696], [0.042, 7.092, 6.569], [4.183, 5.284, 2.674], [2.424, 9.891, 6.999], [5.576, 7.448, 10.379], [9.182, 8.87, 3.641], [8.031, 4.939, 0.543], [5.597, 2.309, 0.436], [3.983, 2.348, 8.197], [0.408, 8.619, 1.052]], "Zn": [[7.766, 0.96, 3.769], [6.593, 10.581, 9.132], [9.765, 3.029, 4.118], [0.108, 10.688, 9.587], [5.064, 7.813, 7.391], [0.264, 1.026, 2.175], [8.575, 8.62, 9.073], [0.832, 6.632, 3.483], [7.191, 2.695, 6.291], [0.443, 5.749, 9.882], [1.456, 9.427, 3.951], [2.497, 7.79, 9.161], [9.685, 4.233, 6.868], [8.483, 1.569, 0.97], [3.601, 4.845, 10.469], [5.4, 4.97, 5.788], [10.038, 10.238, 6.647], [5.003, 8.86, 4.795], [8.82, 5.548, 4.091], [6.704, 3.508, 3.338], [0.76, 4.395, 1.653], [7.233, 10.45, 6.266], [6.653, 7.062, 2.818], [7.697, 7.278, 6.272], [1.56, 4.152, 4.509], [4.537, 1.937, 5.226], [3.132, 2.226, 2.429], [6.43, 4.667, 8.426], [1.693, 1.82, 5.969], [3.757, 8.233, 2.187], [1.076, 2.59, 10.369], [1.803, 4.906, 7.155], [8.677, 2.077, 8.895]]}}, "structure_relaxed_by_dft": {"cubic_cell_side_angstrom": 10.68, "positions_angstrom": {"O": [[1.328, 7.267, 10.565], [7.456, 3.085, 10.618], [7.958, 3.692, 4.735], [8.076, 3.529, 7.787], [4.2, 0.969, 1.223], [9.157, 8.288, 7.285], [4.299, 3.619, 1.45], [4.792, 6.984, 3.503], [7.198, 5.164, 2.334], [9.863, 7.459, 2.234], [1.551, 10.619, 5.277], [0.146, 3.077, 5.687], [1.476, 5.875, 5.554], [6.555, 8.588, 8.987], [4.325, 6.301, 0.906], [6.969, 5.928, 9.884], [0.06, 8.08, 4.759], [3.613, 8.501, 6.096], [6.488, 1.916, 2.234], [1.755, 4.412, 10.424], [4.464, 9.112, 0.445], [8.031, 0.465, 7.854], [2.58, 1.679, 9.516], [4.189, 6.79, 8.946], [8.863, 10.318, 5.114], [9.236, 1.825, 2.719], [9.972, 1.67, 10.207], [4.709, 9.698, 3.128], [9.145, 5.893, 5.991], [9.9, 4.841, 0.38], [5.103, 1.068, 9.351], [5.036, 4.19, 4.122], [6.147, 6.059, 6.99], [5.308, 3.204, 6.799], [0.653, 0.194, 7.724], [10.624, 9.95, 2.644], [7.892, 7.334, 4.198], [6.391, 1.248, 5.164], [6.301, 8.712, 6.131], [6.987, 0.392, 0.253], [2.501, 3.254, 7.201], [0.158, 5.504, 7.98], [1.332, 2.443, 1.665], [3.283, 9.514, 8.747], [6.69, 8.07, 1.185], [3.627, 0.879, 6.745], [1.345, 8.137, 7.572], [2.232, 5.173, 2.876], [7.679, 9.958, 2.809], [10.423, 4.78, 3.339], [1.47, 10.245, 0.373], [4.915, 3.699, 9.485], [2.829, 2.489, 4.304], [1.905, 8.128, 2.567], [9.731, 9.191, 10.332]], "Sn": [[3.318, 10.679, 10.346], [6.037, 10.016, 1.686], [0.024, 7.077, 6.548], [4.185, 5.255, 2.658], [2.39, 9.848, 6.954], [5.549, 7.426, 10.326], [9.148, 8.847, 3.65], [8.0, 4.932, 0.556], [5.572, 2.315, 0.401], [3.979, 2.34, 8.144], [0.408, 8.577, 1.069]], "Zn": [[7.778, 0.955, 3.78], [6.596, 10.529, 9.057], [9.741, 3.036, 4.098], [0.129, 10.632, 9.546], [4.98, 7.763, 7.348], [0.277, 1.026, 2.175], [8.508, 8.498, 9.097], [0.835, 6.593, 3.499], [7.172, 2.678, 6.27], [0.433, 5.744, 9.846], [1.487, 9.385, 3.939], [2.473, 7.742, 9.13], [9.646, 4.219, 6.844], [8.456, 1.547, 0.965], [3.589, 4.877, 10.375], [5.372, 4.947, 5.759], [9.796, 10.227, 6.796], [4.933, 8.76, 4.747], [8.761, 5.537, 4.067], [6.673, 3.443, 3.323], [0.776, 4.387, 1.648], [7.115, 10.398, 6.192], [6.634, 7.067, 2.805], [7.64, 7.25, 6.265], [1.6, 4.141, 4.517], [4.497, 1.917, 5.197], [3.133, 2.212, 2.405], [6.416, 4.65, 8.388], [1.647, 1.805, 5.95], [3.741, 8.185, 2.148], [1.085, 2.584, 10.314], [1.815, 4.912, 7.183], [8.647, 2.074, 8.878]]}}, "run_times": ["r²SCAN response to a field in our DFT code, 4 runs (99 atoms): 28 to 35 s each on one H100."]}